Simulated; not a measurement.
{"material": "amorphous In₃₄Sn₂₉Zn₂₉Zr₈ oxide", "family": "amorphous oxide semiconductors", "design": {"base": "In", "second": "Zn", "second_percent": 29, "third": "Sn", "third_percent": 29, "fourth": "Zr", "fourth_percent": 8}, "nominal_atomic_percent": {"In": 13.39, "O": 60.63, "Sn": 11.42, "Zn": 11.42, "Zr": 3.15}, "method": "One cell of this glass, which learned potentials quenched from the melt and DFT then relaxed. One cell's values scatter about the glass's. Springs kept the hot anions from pairing. So fast a quench leaves more disorder than a real glass has, and the composition may really crystallise or unmix. VASP then calculated the cells in r²SCAN+rVV10 at one k-point, without spin. A cell counts as relaxed if no force is over 0.15 eV/Å. A learned potential proposes how the ions follow a strain or a field, and directions in which it slides are pinned. That can leave one cell's modulus a fifth too high. The moduli are Voigt's averages, an upper bound. Neighbours are counted within 1.32 times the cation's usual distance to its three nearest anions, and their means are over the cations. The mean bond length averages each kind of bond's median. The formation energy is from the elements' crystals and molecules, whose runs had their own cutoff and k-meshes, with no correction. The electrons' responses are plain r²SCAN's. ε∞ is from our DFT code, by perturbation theory on a 3×3×3 mesh, with the cells as VASP had relaxed them. The ions' part of κ is VASP's, with Born charges from a finite field at one k-point. The spectrum is VASP's, of independent electrons on a 3×3×3 mesh, with the empty bands raised by HSE06's shift. Tauc's line is fitted where α is 30,000 to 200,000 per cm, and no gap is given where it ends well below the cells' lowest transitions. The index is at 633 nm, from our DFT code's ε∞, with that spectrum's dispersion.", "check_against_measurements": {"summary": "Against measurements on dense films and bulk glasses of oxides and oxynitrides, this method's mean error, and its root-mean-square error in a change, were: density 1% low and 5% (45 cases); Young's modulus 18% low and 21% (29 cases); index 1% high and 3% (34 cases); dielectric constant κ 3% low and 37% (76 cases); Tauc gap 13% low and 23% (31 cases, and 1 with no value). Over amorphous materials of all sorts, they were 1% high and 2% for 50 bond lengths, and 1% high and 13% for 53 coordination numbers. No formation energy or thermal conductivity was compared. Those cases had ε∞ from VASP's finite field at one k-point, so the index and κ with our DFT code's ε∞ haven't been compared with measurements.", "properties": {"density": {"bar": "met", "least_change_taken_as_resolved": "12%"}, "Young's modulus": {"bar": "missed, with an error in a change of 21% (23% among films), against a bar of 11% and 64% for predicting no change", "least_change_taken_as_resolved": "26%"}, "refractive index": {"bar": "missed, with an error in a change of 4.1% among films, against a bar of 3.5% and 19% for predicting no change", "least_change_taken_as_resolved": "7%"}, "dielectric constant κ": {"bar": "missed, with an error in a change of 37% (45% among films), against a bar of 15% and 90% for predicting no change", "least_change_taken_as_resolved": "57%"}, "mean bond length": {"bar": "missed, with an error in a change of 2.7% among films, against a bar of 2% and 22% for predicting no change", "least_change_taken_as_resolved": "4%"}, "mean coordination number": {"bar": "missed, with an error in a change of 13% (15% among films), against a bar of 10% and 69% for predicting no change", "least_change_taken_as_resolved": "17%"}}}, "atoms_in_the_cell": {"In": 14, "O": 62, "Sn": 11, "Zn": 11, "Zr": 4}, "density_g_per_cm3": 6.52, "youngs_modulus_gpa": 123.628, "mean_coordination": 5.625, "mean_bond_length_angstrom": 2.106, "formation_energy_ev_per_atom": -1.964, "static_dielectric_constant": 16.634, "refractive_index": 2.144, "bulk_modulus_gpa": 130.21, "shear_modulus_gpa": 46.069, "electronic_dielectric_constant": 4.396, "hse06_gap_between_levels_at_gamma_ev": 2.583, "failures": [], "structure_from_the_learned_potential": {"cubic_cell_side_angstrom": 10.842, "positions_angstrom": {"In": [[7.887, 4.736, 3.248], [4.044, 3.726, 8.683], [10.68, 3.008, 3.556], [0.389, 8.525, 9.946], [7.377, 2.477, 8.767], [2.89, 6.368, 6.671], [2.59, 5.44, 3.584], [6.352, 9.864, 7.222], [0.391, 7.685, 4.889], [7.966, 1.066, 1.716], [1.603, 0.962, 9.643], [5.438, 10.431, 4.175], [4.343, 5.518, 0.767], [3.809, 8.675, 9.231]], "O": [[4.976, 5.607, 7.594], [0.548, 2.888, 9.315], [5.788, 0.622, 6.003], [6.569, 10.201, 0.088], [3.886, 9.55, 0.384], [7.294, 3.632, 6.927], [9.079, 3.098, 1.848], [3.171, 1.459, 0.151], [2.739, 6.997, 8.661], [8.249, 9.349, 6.353], [5.699, 8.239, 8.248], [1.272, 2.493, 5.204], [4.241, 1.347, 3.601], [1.43, 1.937, 2.555], [4.135, 9.22, 3.141], [10.279, 3.953, 7.153], [4.495, 3.15, 6.529], [2.161, 4.593, 7.813], [8.443, 4.028, 9.765], [1.676, 6.951, 0.324], [8.458, 1.529, 10.5], [3.646, 3.965, 2.313], [1.84, 9.751, 8.823], [10.708, 4.938, 10.832], [0.196, 1.321, 0.362], [5.96, 1.704, 1.3], [8.92, 1.218, 5.859], [1.678, 10.229, 3.158], [1.206, 9.658, 0.672], [9.935, 0.88, 3.297], [10.791, 6.756, 8.803], [5.936, 8.614, 5.169], [2.922, 0.179, 5.83], [9.946, 7.655, 0.564], [2.064, 8.268, 6.16], [3.716, 6.783, 2.33], [1.096, 7.495, 2.913], [7.219, 5.802, 5.033], [9.617, 6.927, 5.962], [7.97, 6.321, 7.944], [9.127, 6.211, 2.467], [5.574, 4.724, 9.979], [6.603, 7.937, 2.343], [9.605, 9.405, 8.88], [7.569, 6.613, 10.636], [6.401, 3.266, 4.269], [10.822, 9.757, 5.506], [9.081, 8.637, 3.766], [0.954, 4.602, 2.511], [4.553, 10.595, 8.591], [2.723, 1.99, 8.118], [2.848, 4.385, 10.512], [9.285, 4.063, 4.6], [7.599, 0.442, 8.289], [0.41, 0.801, 7.601], [4.896, 7.225, 10.515], [1.443, 5.812, 5.234], [5.399, 2.171, 9.235], [9.121, 10.092, 1.278], [6.243, 4.581, 1.921], [7.332, 0.273, 3.582], [4.253, 5.865, 4.914]], "Sn": [[2.337, 1.074, 4.14], [1.482, 10.048, 6.815], [5.245, 2.865, 2.703], [9.028, 10.465, 4.682], [1.048, 2.851, 7.265], [0.223, 0.052, 1.872], [1.492, 5.594, 9.532], [8.502, 8.122, 1.865], [6.214, 6.494, 9.044], [0.159, 6.216, 1.594], [9.927, 2.978, 10.729]], "Zn": [[7.211, 4.684, 0.278], [5.678, 8.624, 0.817], [9.372, 0.193, 7.509], [9.176, 7.969, 7.587], [2.358, 2.969, 1.121], [9.191, 6.041, 9.709], [7.192, 1.974, 5.595], [7.729, 7.743, 5.099], [4.218, 1.225, 7.052], [5.049, 7.491, 3.803], [8.295, 10.381, 10.027]], "Zr": [[4.943, 0.608, 10.475], [8.911, 5.023, 6.393], [2.668, 8.691, 1.916], [5.619, 4.625, 5.928]]}}, "structure_relaxed_by_dft": {"cubic_cell_side_angstrom": 10.831, "positions_angstrom": {"In": [[7.88, 4.725, 3.235], [4.036, 3.718, 8.674], [10.672, 3.002, 3.567], [0.392, 8.52, 9.939], [7.357, 2.478, 8.757], [2.884, 6.355, 6.657], [2.589, 5.439, 3.569], [6.346, 9.852, 7.212], [0.388, 7.676, 4.877], [7.95, 1.056, 1.714], [1.604, 0.951, 9.644], [5.428, 10.419, 4.181], [4.343, 5.504, 0.769], [3.807, 8.659, 9.215]], "O": [[4.958, 5.607, 7.584], [0.539, 2.883, 9.304], [5.788, 0.628, 5.996], [6.574, 10.191, 0.111], [3.885, 9.542, 0.379], [7.277, 3.638, 6.923], [9.055, 3.11, 1.845], [3.169, 1.458, 0.162], [2.727, 6.992, 8.645], [8.25, 9.356, 6.347], [5.713, 8.232, 8.253], [1.283, 2.481, 5.209], [4.233, 1.343, 3.591], [1.425, 1.926, 2.563], [4.138, 9.215, 3.133], [10.273, 3.948, 7.147], [4.466, 3.154, 6.497], [2.154, 4.59, 7.806], [8.434, 4.032, 9.741], [1.68, 6.948, 0.323], [8.447, 1.531, 10.491], [3.631, 3.954, 2.32], [1.842, 9.737, 8.813], [10.7, 4.932, 10.818], [0.204, 1.341, 0.378], [5.951, 1.7, 1.294], [8.926, 1.238, 5.848], [1.671, 10.207, 3.158], [1.215, 9.667, 0.661], [9.92, 0.887, 3.298], [10.778, 6.752, 8.787], [5.93, 8.607, 5.185], [2.931, 0.166, 5.826], [9.936, 7.647, 0.561], [2.073, 8.257, 6.15], [3.706, 6.778, 2.318], [1.092, 7.491, 2.903], [7.213, 5.792, 5.021], [9.609, 6.92, 5.952], [7.961, 6.313, 7.932], [9.124, 6.21, 2.479], [5.575, 4.702, 9.961], [6.595, 7.927, 2.347], [9.599, 9.396, 8.879], [7.559, 6.601, 10.629], [6.395, 3.266, 4.26], [10.819, 9.751, 5.494], [9.075, 8.635, 3.759], [0.951, 4.586, 2.499], [4.558, 10.575, 8.579], [2.725, 1.986, 8.125], [2.843, 4.382, 10.505], [9.272, 4.053, 4.598], [7.587, 0.447, 8.278], [0.413, 0.799, 7.594], [4.884, 7.204, 10.5], [1.44, 5.8, 5.219], [5.383, 2.157, 9.216], [9.12, 10.08, 1.281], [6.22, 4.583, 1.915], [7.321, 0.268, 3.582], [4.256, 5.871, 4.897]], "Sn": [[2.338, 1.061, 4.139], [1.483, 10.034, 6.809], [5.233, 2.861, 2.698], [9.022, 10.464, 4.681], [1.053, 2.844, 7.263], [0.218, 0.053, 1.873], [1.49, 5.59, 9.522], [8.494, 8.114, 1.865], [6.207, 6.478, 9.033], [0.156, 6.207, 1.592], [9.91, 2.981, 10.716]], "Zn": [[7.208, 4.663, 0.281], [5.665, 8.607, 0.817], [9.364, 0.201, 7.503], [9.166, 7.965, 7.582], [2.328, 2.972, 1.124], [9.181, 6.038, 9.695], [7.189, 1.978, 5.592], [7.726, 7.731, 5.093], [4.219, 1.223, 7.049], [5.049, 7.479, 3.801], [8.285, 10.365, 10.009]], "Zr": [[4.936, 0.6, 10.472], [8.899, 5.019, 6.39], [2.666, 8.689, 1.91], [5.604, 4.627, 5.912]]}}, "run_times": ["r²SCAN response to a field in our DFT code, 4 runs (102 to 104 atoms): 31 to 39 s each on one H100."]}